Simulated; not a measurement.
{"formula": "Ni2Ta9S6", "space_group": "P-62m", "property": "dilute substitutional solute", "of": {"solute": "B", "on_the_site_of": "S"}, "method": {"name": "r²SCAN supercell, relaxed in a fixed cell and corrected for its strain", "program": "dft", "known_error": "In pure non-magnetic metals, plain r²SCAN missed 22 measured heats of solution by 0.13 eV on average and up to 0.5, 32 changes of volume by 0.6 Å³ and up to 3.8, with transition metals' the worst, and 18 bindings with a vacancy by 0.07 eV and up to 0.2, and all three heats at saturation were 0.3 to 0.7 eV too high; no compound was checked."}, "notes": ["One atom of B took the place of one of S in a supercell of 51 atoms that repeats every 10.1 Å, and the atoms were relaxed in the fixed cell. Each of two unlike sites was calculated.", "An element's sites are numbered in the order in which the structure lists them.", "The values leave out spin–orbit coupling."], "structure": {"cell": {"a": 10.145, "c": 3.387}, "sites": [["Ni", "2c", "1/3", "2/3", 0], ["Ta", "3f", 0.4538, 0, 0], ["Ta", "6k", 0.199, 0.737, 0.5], ["S", "3f", 0.7037, 0, 0], ["S", "3g", 0.2712, 0, 0.5]], "relaxed_in": "r²SCAN", "starting_structure": "a calculated one from the Materials Project"}, "values": {"replaces": "S", "site": ["S", "3f", 0.7037, 0, 0], "heat_of_solution_from_its_element_eV": 0.28, "chemical_potential_of_the_replaced_atom_for_that_heat_from_its_element_eV": -2.06, "heat_of_solution_at_saturation_eV": 1.94, "change_of_volume_Å3_per_solute_atom": -5.0}, "ground_state": {"method": "r²SCAN", "program": "dft", "energy_above_hull_meV_per_atom": 0, "magnetic_order": "none"}, "notes_on_the_results": {"notes": ["Its heat of solution on S1 is 0.28 eV, counted from α-rhombohedral B (space group R-3m). That is for the growth of the host that favours the solute most, with a chemical potential, counted from the element at 0 K, of −2.06 eV for S, in equilibrium with solid Ta₃S₂ from the Materials Project and solid Ta₂Ni from the Materials Project. The heat would be 1.47 eV on S2. At saturation the heat on S1 is 1.94 eV, with chemical potentials, counted from the elements at 0 K, of −1.59 eV for B and −1.99 eV for S, in equilibrium with solid TaNi₃ from the Materials Project, solid TaB from the Materials Project and solid Ta₂Ni from the Materials Project. The higher the heat at saturation, the less dissolves there. The other elements' sites weren't calculated, and may be cheaper.", "With the B on S1, relaxing moves the nearest atoms: 5 Ta by between 0.18 Å inwards and 0.13 Å outwards. The B ends 0.37 Å off the site, and as nearest neighbours has 5 Ta at 2.27 Å. By the cell's stress and the host's bulk modulus, each atom of B would shrink the crystal by 5.0 Å³, or 28% of a mean atom's volume. For the fixed cell's strain, 0.01 eV has been taken off its energy there. This state has no moments, and no run started with one on the solute.", "On S2 the B would change the volume by −1.8 Å³, and has 4 Ta at 2.20 Å.", "No site between the atoms was calculated. Each cell was relaxed again after the B had been pushed 0.3 Å off its place, so that no symmetry could hold it. That gained no more than 0.02 eV. A lower form may still have been missed. Zero-point motion and the entropy of vibrations are left out."]}, "run_times": {"this_property": ["Choice of a supercell: 3 s on 16 vCPUs (AMD EPYC).", "r²SCAN single point, 7 runs: from 21 s (17 atoms, 648 k-points) to 2.3 min (51 atoms, 6×6×6 k-mesh) on 16 vCPUs (AMD EPYC), summing to 7.8 min.", "r²SCAN relaxation in a fixed cell, 6 runs (51 atoms, 3×3×3 k-mesh): from 42 s (5 steps) to 89 s (6 steps) on 16 vCPUs (AMD EPYC), summing to 6.2 min.", "Together these used 3.7 vCPU-hours.", "Its runs, timed or not, include those on the perfect crystal, but not any shared ones behind its elements' energies and its competing phases."]}}